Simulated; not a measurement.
{"formula": "CdAs2", "space_group": "I4_122", "property": "spin–orbit splittings at the band edges", "method": {"name": "r²SCAN with spin–orbit coupling", "program": "dft", "known_error": "In our tests on 11 semiconductors with no atom heavier than tellurium, r²SCAN's split-off energies were typically 5% under the measured ones (in Carrier and Wei, arXiv:cond-mat/0403409), while its gaps are usually too narrow, and its spin splittings have had only one test against measurement (Sakano et al., arXiv:1205.3005)."}, "notes": ["The bands, and so the gap, were made self-consistent with spin–orbit coupling, with no atom moved.", "Coordinates of k are in the reciprocal axes of the conventional cell."], "caution": "The crystal's structure or ground state is in some doubt; see the notes after the results.", "structure": {"cell": {"a": 7.98, "c": 4.693}, "sites": [["Cd", "4a", 0, 0, 0], ["As", "8f", 0.4397, 0.25, 0.125]], "relaxed_in": "r²SCAN+rVV10", "starting_structure": "a calculated one from the Materials Project"}, "values": {"r²SCAN_gap_without_the_coupling_eV": 0.63, "r²SCAN_gap_with_the_coupling_eV": 0.63, "valence_top_at": "near k = (1, 0, 0.01)", "conduction_bottom_at": "Γ", "valence_spin_splitting_meV": 5, "valence_spin_splitting_coefficient_α_eV_Å": 0.35, "conduction_spin_splitting_meV": 0, "conduction_spin_splitting_coefficient_α_eV_Å": 0.11}, "measured": ["The measured band gap is 0.995 eV, an indirect gap, for light polarised along c, at 300 K, by optical absorption, on a single crystal, taken here to be of the form with space group I4_122 (quoted by Basalaev et al., 2017).", "A measured gap includes the effects of vibrations and of spin–orbit coupling, which usually narrow it, and an optical one is lower again by the exciton's binding. Where the gap is indirect, a value that isn't said to be direct or indirect may be the lowest direct gap.", "Measured: band gap 1.0 eV (approximate value, crystalline).", "Measured: band gap 1.0 eV (tetragonal).", "Measured: band gap 1.0 eV (298 K)."], "ground_state": {"method": "r²SCAN+rVV10", "program": "dft", "energy_above_hull_meV_per_atom": 0, "magnetic_order": "none"}, "notes_on_the_results": {"notes": ["Without the coupling, neither edge is a threefold level that lies clear of the other bands, so no split-off energy is given.", "Spins at the valence edge: the band's two branches lie 4.9 meV apart. The edge lies 0.007 Å⁻¹ from the zone-boundary point k = (1, 0, 0), where time reversal makes them meet, and under 1 meV higher than the band there. Near that point they part by 2αk, with a linear coefficient α of 0.35 eV Å along [0 0 1] and 0.06 across it. The spins keep mostly to one axis, along [0 0 1]. Their component along it makes up 95% of their squared length, with each direction of k weighted by its splitting squared.", "Spins at the conduction edge: the band's two branches lie within 1 meV of each other. Near Γ they part by 2αk, with a linear coefficient α of 0.11 eV Å along [0 0 1] and next to nothing across it. The spins point towards the point or away from it, in a radial pattern, one way where k lies along [0 0 1] and the other way where it lies across that. Their component along any one axis makes up at most 85% of their squared length, with each direction of k weighted by its splitting squared.", "The remaining notes are on the crystal's structure and ground state.", "At its size, the gap in r²SCAN+rVV10 is typically 20 to 40% too narrow, by our tests, and can be under half the real one."]}, "run_times": {"this_property": ["r²SCAN single point, 2 runs (6 atoms): 3 s (81 k-points) and 7 s (256 k-points) on 4 vCPUs (AMD EPYC).", "r²SCAN single point with band energies, 2 runs (6 atoms, 160 k-points): 6 s (bands at 6 k-points) and 12 s (bands at 84 k-points) on 4 vCPUs (AMD EPYC).", "r²SCAN+SOC single point with band energies (6 atoms, 96 k-points, with a search for the band edges): 33 s on 16 vCPUs (AMD EPYC).", "Together these used 11 vCPU-minutes."]}}